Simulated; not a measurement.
{"formula": "PuVO3", "space_group": "P2_1/c", "property": "electric field gradients and quadrupole couplings", "method": {"name": "r²SCAN+U (U = 1 eV on Pu and 1 eV on V)", "program": "dft", "known_error": "In our tests on 74 crystals, none a known magnet or with a U, 83 quadrupole couplings lay typically 10% from the measured ones, but small ones can be far off, and in four salts with nearly degenerate d orbitals Fe's Mössbauer splittings were mostly 1.6 to 3 times too large."}, "notes": ["The gradients are for atoms at rest. Vzz is the tensor's principal value of largest size. A coupling is the size of eQVzz/h, for the isotope's tabulated quadrupole moment Q (Stone, IAEA, INDC(NDS)-0833, 2021). A site's number counts its element's sites in the structure's order.", "Spin–orbit coupling is left out, which can move the gradients at and beside Pu. In our tests it moved some heavy elements' by next to nothing, and Bi's in Bi₂Se₃ by over half.", "The remaining notes are on the crystal's structure and ground state.", "In our tests on oxides, the gap in r²SCAN with a U missed measured ones by 0.5 eV on average, and was about as often too wide as too narrow.", "With spin–orbit coupling a gap in r²SCAN+U is usually too narrow, so it needn't be nearer the real one than the gap without.", "r²SCAN+U can choose the wrong magnetic order, or give one to a crystal that really has none.", "With a U, an order of the d orbitals can distort a crystal far more than it really does."], "caution": "Some of these results are doubtful; see the notes after them.", "values": {"sites": {"Pu": {"Vzz_1e21_V_per_m2": null}, "V1": {"Vzz_1e21_V_per_m2": -6.24, "asymmetry": 0.12, "Vzz_axis": "towards a neighbouring O", "isotope": "51V", "quadrupole_coupling_size_MHz": 7.84, "highest_NQR_line_MHz": 1.68}, "V2": {"Vzz_1e21_V_per_m2": -6.73, "asymmetry": 0.2, "Vzz_axis": "towards a neighbouring O", "isotope": "51V", "quadrupole_coupling_size_MHz": 8.47, "highest_NQR_line_MHz": 1.81}, "O1": {"Vzz_1e21_V_per_m2": -2.57, "asymmetry": 0.71, "isotope": "17O", "quadrupole_coupling_size_MHz": 1.59, "highest_NQR_line_MHz": 0.441}, "O2": {"Vzz_1e21_V_per_m2": 1.45, "asymmetry": 0.44, "isotope": "17O", "quadrupole_coupling_size_MHz": 0.895, "highest_NQR_line_MHz": 0.259}, "O3": {"Vzz_1e21_V_per_m2": -2.27, "asymmetry": 0.94, "isotope": "17O", "quadrupole_coupling_size_MHz": 1.4, "highest_NQR_line_MHz": 0.375}}}, "structure": {"cell": {"a": 7.651, "b": 5.515, "c": 5.605, "beta": 90.2}, "sites": [["Pu", "4e", 0.2502, 0.0053, 0.4567], ["V", "2a", 0, 0, 0], ["V", "2b", 0.5, 0, 0], ["O", "4e", 0.0394, 0.2005, 0.6919], ["O", "4e", 0.2503, 0.578, 0.5181], ["O", "4e", 0.4608, 0.1916, 0.7019]], "relaxed_in": "r²SCAN+U (U = 1 eV on Pu and 1 eV on V)", "starting_structure": "a calculated one from the Materials Project"}, "ground_state": {"method": "r²SCAN+U", "program": "dft", "energy_above_hull_meV_per_atom": 0, "magnetic_order": "antiferromagnetic"}, "notes_on_the_results": {"notes": ["In 10²¹ V/m², Vzz comes out as −42.5 (asymmetry 0.84) at Pu. That isn't given as a value, since the f shell may be partly filled, and this calculation can't be relied on for which of its orbitals are filled.", "By Löwdin's projections, V1's d orbitals hold 3.32 electrons, and dxy + dx²−y² − (dxz + dyz)/2 − dz² is −0.63, with z along the axis of Vzz; V2's d orbitals hold 3.32 electrons, and dxy + dx²−y² − (dxz + dyz)/2 − dz² is −0.65, with z along the axis of Vzz. These counts move charge from anions to cations, so they compare only between sites with like neighbours, and to about 0.03 electron. A positive imbalance makes Vzz more positive, but uneven p orbitals, which aren't counted, often outweigh it.", "The gradients are those of the magnetic state, whose order, uneven filling of the orbitals or slight distortion can give a site a gradient or an asymmetry that the structure's symmetry forbids. Where it makes a site's atoms differ, the largest is given. Vzz runs from −42.5 to −41.3 at Pu and from −2.27 to −2.18 at O3. An NQR line leaves out the hyperfine field of that order, which would split it.", "Where the asymmetry is near 1, Vzz's sign and axis say little.", "The remaining notes are on the crystal's structure and ground state.", "The crystal's structure is within 0.1 Å of space group Pnma.", "The crystal's relaxation began in space group Pnma with 20 atoms in the primitive cell, and didn't keep that symmetry.", "The ground state's moments on plutonium are the spins alone, without the orbital moments that spin–orbit coupling brings. The real moments on plutonium, and their order, may be quite different, or they may vanish.", "The electrons with a U may settle in several states, and this is the lowest that a search found in this cell.", "The ground state's band edges weren't searched for again with spin–orbit coupling, so its gap with that may be too wide."]}, "run_times": {"this_property": ["r²SCAN+U single point with electric field gradients (40 atoms, 100 k-points, spin-polarised): 2.1 min on 16 vCPUs (AMD EPYC).", "r²SCAN+U single point (40 atoms, 100 k-points, spin-polarised): 2.4 min on 16 vCPUs (AMD EPYC).", "Together these used 73 vCPU-minutes."]}}